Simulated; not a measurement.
{"formula": "Sc2Co5CuB2", "space_group": "P4/mbm", "property": "orbital make-up of the electronic states", "method": {"name": "r²SCAN, with Löwdin's projections of the states", "program": "our DFT code", "known_error": "In our tests on 61 crystals, our DFT code and VASP agreed within 0.05 eV on a centre and 1 point on a share nine times in ten, but another choice of orbitals often changes a share by 10 to 60% of itself, and typically moves a centre by 0.1 eV, or by 0.3 for an early metal's d and 0.7 for a metal's p."}, "notes": ["Our DFT code projects the states on free atoms' orbitals, made orthogonal by Löwdin's method, and our own script averages over energy, so counts and shares are approximate.", "A shell's centre is the mean energy of the middle 80% of its filled states, over all its element's atoms, and its marks are the means around their 10% and 90% points. Its count includes its share of the bonds, so a formally empty shell has one too.", "Energies are from the Fermi level, and states are counted down to −12 eV, or −17 for Sc 3d and B 2p. A shell may have gaps between its marks, so its centre is a mean and needn't be a level. Weight in a distant band can pull a mark far out, and the centre too.", "Densities of states are of both spins, and are converged to about 5%, except beside narrow peaks and in dips. Those at the Fermi level are averaged over about 0.1 eV, so beside a steep edge they take in its tail.", "The rest of the states lies in shells that aren't named, such as most elements' outer s, or in no orbital, as between the atoms. Most metals' empty p shells aren't projected on, so their neighbours' counts and shares take in part of that weight.", "The d shell of Sc is wide enough to take in part of the neighbours' states, so its weight in the filled states and at the Fermi level can be too high.", "The remaining notes are on the crystal's structure and ground state.", "r²SCAN puts the magnetic metals Cr, Fe and Co too low in energy beside many of their compounds, so one that has been made can seem unstable, most of all where that element is among its competing phases.", "r²SCAN can give a metal moments that are too large, or that the real one lacks, and can choose the wrong order."], "values": {"filled_shells": {"Sc 3d": {"electrons_per_atom": 2.0, "centre_eV": -2.4, "lower_mark_eV": -5.7, "upper_mark_eV": -0.6}, "Co 3d": {"electrons_per_atom": 7.9, "centre_eV": -1.88, "lower_mark_eV": -3.9, "upper_mark_eV": -0.5}, "Cu 3d": {"electrons_per_atom": 9.7, "centre_eV": -2.92, "lower_mark_eV": -3.9, "upper_mark_eV": -1.3}, "B 2p": {"electrons_per_atom": 2.8, "centre_eV": -3.86, "lower_mark_eV": -6.1, "upper_mark_eV": -1.3}}, "states_at_the_fermi_level_per_eV_per_atom": 0.46, "mean_states_per_eV_per_atom_in_ranges_from_the_fermi_level": {"−1.5 to 0 eV": 1.47, "−0.3 to 0 eV": 0.75, "0 to 0.3 eV": 0.35, "0 to 1.5 eV": 0.48}, "shares_at_the_fermi_level_percent": {"Co 3d": 56, "Sc 3d": 14, "B 2p": 8, "Cu 3d": 5, "the rest": 18}, "states_at_the_fermi_level_per_eV_per_atom_of_its_element": {"Sc 3d": 0.32, "Co 3d": 0.52, "Cu 3d": 0.25, "B 2p": 0.18}}, "structure": {"cell": {"a": 8.652, "c": 2.944}, "sites": [["Sc", "4g", 0.1756, 0.6756, 0], ["Co", "2c", 0, 0.5, 0.5], ["Co", "8j", 0.0684, 0.22, 0.5], ["Cu", "2a", 0, 0, 0], ["B", "4g", 0.3775, 0.8775, 0]], "relaxed_in": "r²SCAN", "starting_structure": "a calculated one from the Alexandria database"}, "ground_state": {"method": "r²SCAN", "program": "our DFT code", "energy_above_hull_meV_per_atom": 70, "magnetic_order": "antiferromagnetic"}, "notes_on_the_results": {"notes": ["Within 1.5 eV of the Fermi level the density of states, per eV and atom and averaged over about 0.1 eV, is highest (2.04) at −1.40 eV. It stays above half of that from −2.03 to −0.28 eV, which reaches beyond those 1.5 eV. Within 1.5 eV of the Fermi level it is lowest (0.23) at +0.65 eV."]}, "run_times": {"this_property": ["Our DFT code, r²SCAN single point with density of states (20 atoms, 192 k-points, 1,408-point k-mesh for the density of states, spin-polarised): 2.0 min on 16 vCPUs (AMD EPYC)."]}}